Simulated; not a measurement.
{"formula": "EuPt2As2", "space_group": "P4/nmm", "property": "magnetic ground state among collinear orders", "method": {"name": "r²SCAN", "program": "dft", "known_error": "On compounds whose moments are Eu's in our tests, it told rightly whether a magnet has a net moment or is an antiferromagnet in 40 of 65, gave a net moment to 25 of the 51 antiferromagnets, and gave moments to all 6 that have no magnetic order. Its competing phases and elements may have used one too. Put on one zero, their energies agreed within 0.13 meV per atom in nine of ten, but about one magnetic run in fifty ended in another state."}, "notes": ["The moments are spins alone, and a site's is that within a sphere whose radius is about 0.4 of its atom's shortest bond.", "The values with spin–orbit coupling rest on a further run, with no atom moved and the spins started along c. All the others leave it out.", "r²SCAN puts Eu's filled 4f levels too high, which narrows the gap of a compound of divalent Eu or closes it, and its volume can be 5% too small.", "r²SCAN can choose the wrong magnetic order in a metal."], "caution": "Some of these results are doubtful; see the notes after them.", "structure": {"origin_choice": 2, "cell": {"a": 4.464, "c": 9.817}, "sites": [["Eu", "2c", 0.25, 0.25, 0.2513], ["Pt", "2a", 0.75, 0.25, 0], ["Pt", "2c", 0.25, 0.25, 0.6186], ["As", "2b", 0.75, 0.25, 0.5], ["As", "2c", 0.25, 0.25, 0.8696]], "relaxed_in": "r²SCAN", "starting_structure": "a calculated one from the Materials Project"}, "values": {"magnetic_order": "antiferromagnetic", "kind_of_order_is_decided_in_this_method": true, "net_moment_μB_per_formula_unit": 0.0, "site_moments_μB": {"Eu": [6.78, -6.78]}, "with_spin_orbit": {"sizes_of_spin_moments_μB": {"Eu": 6.73}}, "without_it_on_the_same_k_points": {"sizes_of_spin_moments_μB": {"Eu": 6.78}}, "list_of_orders": [{"order": "the ground state's order (spins opposed in all of the Eu–Eu pairs at 4.46 Å, half at 5.81 Å and half at 5.86 Å)", "energy_meV_per_magnetic_atom": -9.3}, {"order": "spins opposed in none of the Eu–Eu pairs at 4.46 Å, all at 5.81 Å and none at 5.86 Å", "energy_meV_per_magnetic_atom": -8.8}, {"order": "spins opposed in none of the Eu–Eu pairs at 4.46 Å, all at 5.81 Å and all at 5.86 Å", "energy_meV_per_magnetic_atom": -8.7}, {"order": "spins opposed in none of the Eu–Eu pairs at 4.46 Å, none at 5.81 Å and all at 5.86 Å", "energy_meV_per_magnetic_atom": -6.0}, {"order": "parallel spins", "energy_meV_per_magnetic_atom": 0}]}, "ground_state": {"method": "r²SCAN", "program": "dft", "energy_above_hull_meV_per_atom": 70}, "notes_on_the_results": {"notes": ["By their coarse meshes of k-points, the list's energies can be several meV off.", "Spins are opposed in all of the Eu–Eu pairs at 4.46 Å and in half at 5.81 Å. The spins form alternating (110) layers, 3.2 Å apart.", "This is the lowest state found from six collinear starts. The list's distances and energies, per Eu, are from rougher runs with fewer k-points, on the structure relaxed from parallel spins. With the full k-points, and relaxed only where that promised a gain, this state lies 10.6 meV per Eu below parallel spins. Relaxing this order promised next to no gain, so its structure is the one to which the parallel start relaxed. The list leaves out further states, from −5.3 up."]}}